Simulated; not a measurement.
{"formula": "V7Ga3H2", "space_group": "Cmmm", "property": "optical response and colour of a metal", "method": {"name": "r²SCAN", "program": "dft", "known_error": "In our tests on 21 metals, its reflectance near 633 nm missed the measured one by 4 percentage points in the median, but by 19 to 28 in copper, TiN and AuAl₂, and in an earlier test by 38 in VN."}, "notes": ["The spectrum is that of independent particles, without local fields or spin–orbit coupling. The free electrons' damping isn't calculated, but taken as 0.1 eV. The transitions between bands are smeared by 0.1 eV, and their lifetimes, which would smooth peaks and dips, are left out.", "A reflectance is a flat surface's at normal incidence, and the colour is that of its mirror reflection in daylight. They and ε are means over polarisations. The film is free-standing and has that mean ε, and the sunlight is AM1.5G. The sphere is far smaller than the wavelength, and a value for a range is a mean over photon energy.", "The lowest plasmon is taken as the first energy at which ε₁ rises through zero with an ε₂ under 2, or under 5 if that zero is sharp. The strongest peak of energy loss can lie far higher. Over 8 eV ε₁ often grazes zero, so the plasmon can be many eV wide, and another zero could have counted. Its energy hasn't been tested against measurement."], "structure": {"cell": {"a": 3.678, "b": 19.923, "c": 3.782}, "sites": [["V", "2a", 0, 0, 0], ["V", "4i", 0, 0.2026, 0], ["V", "4i", 0, 0.3983, 0], ["V", "4j", 0, 0.0989, 0.5], ["Ga", "2c", 0.5, 0, 0.5], ["Ga", "4j", 0, 0.3031, 0.5], ["H", "4i", 0, 0.0989, 0]], "relaxed_in": "r²SCAN", "starting_structure": "a calculated one from the Open Quantum Materials Database"}, "values": {"unscreened_plasma_energy_of_free_electrons_eV": 2.86, "least_unscreened_plasma_energy_over_polarisations_eV": 2.33, "polarisation_of_plasmon_and_onset": "along a", "lowest_plasmon_eV": 19.65, "interband_onset_eV": null, "reflectance_percent": {"450 nm": 55, "550 nm": 56, "633 nm": 59, "650 nm": 60}, "permittivity_at_633_nm": {"ε1": -2.4, "ε2": 25}, "interband_ε2": {"0.5 eV": 78, "0.75 eV": 55, "1 eV": 46, "1.25 eV": 38, "1.5 eV": 33, "2 eV": 24, "3 eV": 17, "5 eV": 7.7}, "plasmonic_quality_−ε1/ε2_at_633_nm": 0.1, "colour_CIELAB": {"L*": 80, "a*": 1, "b*": 2, "C*": 2}, "sunlight_absorbed_by_an_opaque_piece_percent": 40, "daylight_through_a_10_nm_film_percent": 20, "width_of_hyperbolic_range_eV": 0.0, "absorption_of_a_small_sphere_in_water_um2_per_um3": {"400 to 700 nm": 13, "700 to 1350 nm": 4.0}, "mean_interband_ε2_from_800_to_2500_nm": 48}, "ground_state": {"method": "r²SCAN", "program": "dft", "energy_above_hull_meV_per_atom": 0, "magnetic_order": "none"}, "notes_on_the_results": {"notes": ["The free electrons' plasma energy is 2.86 eV (3.2 along a, 3.0 along b and 2.3 along c). The plasmon is given for light polarised along a, where the crystal conducts best. That polarisation's ε₁ first rises through zero at 0.41 eV, but with an ε₂ of 86 that is too damped to count as a plasmon. The lowest zero that is sharp, or has little loss, is the plasmon at 19.65 eV.", "For light polarised along a, the ε₂ of the transitions between bands is already over 1 at 0.3 eV, the lowest energy that is looked at, so no onset is given. A clear window, in which it stays under 1 just above the plasmon, is looked for only where the plasmon lies under 5 eV.", "At 633 nm, depending on the polarisation, it reflects 58% along a, 60% along b and 60% along c, a contrast of 2 points.", "The absorption of a small sphere of it in water has no strong, clear peak between 0.5 and 5 eV, but rises to 58 μm² per μm³ by 5 eV. The sphere's plasmon needs ε₁ near −3.5 and a small ε₂.", "From 4.80 eV to 5.56 eV, ε₁ is negative for one polarisation and positive for another, and that is the widest of several such stretches. But to count as hyperbolic it has to be larger in size than ε₂ in both, and no such range is 0.05 eV wide. Within that stretch it comes nearest at 5.21 eV, where ε is −1.0 + 7.8i along a, 1.1 + 8.3i along b and −1.1 + 7.9i along c."]}, "run_times": {"this_property": ["r²SCAN single point with independent-particle optics (12 atoms, 480 k-points, 240-point k-mesh for the optics, 148 bands, k·p interpolation between the k-points): 2.0 min on 4 vCPUs (Intel Xeon)."]}}